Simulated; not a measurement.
{"property": "core-level binding energies and their shifts (XPS)", "surface": "bare Mo(110)", "species": "Hhfac (hexafluoroacetylacetone (enol)), adsorbed whole. 2 of its C are each bonded to 1 Mo of the surface; 2 of its O are each bonded to 2 Mo of the surface; 1 of its C is bonded to 2 Mo of the surface.", "structure_from": "r²SCAN+rVV10 in our DFT code relaxed it, after a search with a learned potential. It's the lowest structure found in which the adsorbate stays whole, and its reactions, which may lead lower, weren't searched for. In that functional it lies at -3.65 eV from the clean slab and the free adsorbate.", "series": ["Core levels after adsorption of the β-diketones on bare Mo(110), changing the end groups", "Core levels after adsorption of Hhfac on the close-packed faces of bare metals, changing the metal", "Core levels after adsorption of Hhfac on the metals, nitrides and oxides that meet in selective deposition, changing the surface"], "slab": "The slab was cut from the bulk crystal, with 4 atomic layers. The lowest 2 are held at the bulk's places. Here its cell has 64 Mo, 2 O, 5 C, 6 F and 2 H in all, on 1.12 nm², which makes 0.89 of the added species per nm².", "definition": "A binding energy is the energy that takes one electron out of that atom's core shell, with the other electrons relaxed and the nuclei held, as in the main line of an X-ray photoelectron spectrum (XPS). It counts from the Fermi level. For a shift from a gas, the clean face's work function is added. A shift is this line less the other, so that a positive one is a higher binding energy. Its initial-state part is the change in the depth of the shell's Kohn–Sham level without a hole, and its final-state part is the rest, which is negative where the hole is better screened. Satellites, multiplets and vibrations are left out.", "method": "Plane-wave PAW DFT in VASP 6.6.1, in r²SCAN, RPBE and PBEsol, all on that one structure, with a cutoff of 450 eV, real-space projectors, Gaussian smearing of 0.15 eV, a Γ-centred 3×3 mesh, and the Coulomb kernel cut off across the vacuum. The PAW files are Mo_sv, O, C, F and H. Each energy is the difference of two self-consistent total energies, with and without the hole (ΔSCF). The hole is spherical and has no spin, and the rest of the core is frozen. The runs have no spin. The electron goes to the Fermi level. Our own classical correction, for a charge and its mirror image with the calculated dipole, takes out the repulsion of the hole's periodic images. Charges are Bader's, from critic2, and count the hole's own. They're only a rough guide to a shift, since a hole makes its atom's basin swell, and the border between two atoms of one element moves easily. So a species' gain of Bader electrons overstates what the hole draws from the slab, most of all where its atom is bonded to the surface. A bond here is a distance within about 0.4 Å of the sum of two covalent radii.", "scale": "The calculation gives only differences, so each functional is made to match one measured line of each element, which no shift depends on: O 1s at 539.9 eV in H2O gas (as given by Ozaki et al., 2016); C 1s at 290.84 eV in CH4 gas (as given by Wang and Chong, 2025); F 1s at 694.31 eV in HF gas (as given by Beach, 1985); Mo 3d5/2 at 227.9 eV from the Fermi level in molybdenum (as given by the X-Ray Data Booklet).", "known_errors": "Our lab check was on faces of metals, clean and with atoms or small molecules. r²SCAN missed 19 measured shifts of the substrate's own top atoms by 0.07 eV on average, or 20% of their mean size (RPBE by 0.06 eV and PBEsol by 0.06 eV), and by 0.1 at most, and had the right sign in 15 of the 15 of 0.2 eV or more. It missed 34 binding energies by 0.20 eV on average, or 0.05% (RPBE by 0.26 eV and PBEsol by 0.27 eV), and by 0.7 at most. In a change of those from one species or surface to another it missed by 0.29 eV, or 23% of the changes' mean size. That met our own marks. It had no case like this one, with such a species on this sort of substrate, so these values' errors may be larger. On the molecules by which we chose the PAW files, r²SCAN's shifts differed on average from those of all-electron PySCF, whose whole core relaxes, by 0.03 eV for O (2%; 8 molecules; 0.05 eV in the final-state part alone), 0.05 eV for C (1%; 10 molecules; 0.03 eV in the final-state part alone), 0.03 eV for F (3%; 8 molecules; 0.01 eV in the final-state part alone) and 0.17 eV for Mo (3%; 4 molecules; 0.04 eV in the final-state part alone). In tests on Al, Cu or Ru, a line moved by 0.02 eV on average and 0.07 at most with the holes twice as far apart, at the same coverage (6 holes, in PBEsol); by 0.01 eV on average and 0.02 at most with a finer k-mesh (6 holes, in PBEsol); by 0.04 eV on average and 0.14 at most with a cutoff of 600 eV and exact projectors (6 holes, in r²SCAN). At the top of a tall species the holes' distance moved one by 0.11 eV. No thicker slab of a metal was tested. No shift of a surface species from a free molecule was checked against measurements, and such a one also has the error of the face's vacuum level. The lines are for this coverage, and include the field of the species in the other cells. In three PBEsol tests outside metals, a quarter of the coverage moved a line by 0.14 to 0.37 eV, or 14 to 27% of the species' change to the vacuum level. A line also depends on its structure: bonds 0.02 Å shorter moved one molecule's Hf 4f by 0.22 eV.", "substrate": {"about": "Its own lines are of a hole in a supercell of 64 atoms of the bulk crystal, at the slab's calculated lattice. The scales' crystals have lattices of their own, so even a pure metal's line can differ a little from the one that sets its scale.", "binding_energy_eV": {"Mo 3d5/2": {"r²SCAN": 227.9, "RPBE": 227.9, "PBEsol": 227.9}}, "clean_face's_work_function_eV": {"r²SCAN": 4.63, "RPBE": 4.45, "PBEsol": 4.74}, "work_function_with_the_species_in_r²SCAN_eV": 4.58}, "lines": [{"line": "O 1s", "atom": "O1", "which_is": "O in Hhfac, bonded to C, and to 2 Mo of the surface", "atoms_like_it_with_itself": 1, "bond_lengths_ang": {"C": [1.41], "surface Mo": [2.1, 2.2]}, "height_over_the_clean_face's_outermost_heavy_atom_ang": 1.7, "binding_energy_eV": {"r²SCAN": 531.39, "RPBE": 531.4, "PBEsol": 531.59}, "shifts": [{"from": "free Hhfac's O bonded to C", "eV": {"RPBE": -2.86, "PBEsol": -2.61}, "initial-state_part_in_r²SCAN_eV": 0.23, "final-state_part_in_r²SCAN_eV": -3.11}], "in_r²SCAN": {"bader_charge_without_and_with_the_hole_e": [-1.15, -0.74], "species'_gain_of_bader_electrons_with_the_hole": 0.67, "correction_for_the_hole's_images_already_included_eV": 0.0}}, {"line": "C 1s", "atom": "C2", "which_is": "C in Hhfac, bonded to O and 2 C, and to Mo of the surface", "atoms_like_it_with_itself": 1, "bond_lengths_ang": {"O": [1.41], "C": [1.47, 1.51], "surface Mo": [2.22]}, "height_over_the_clean_face's_outermost_heavy_atom_ang": 2.0, "binding_energy_eV": {"r²SCAN": 285.44, "RPBE": 285.43, "PBEsol": 285.58}, "shifts": [{"from": "free Hhfac's C bonded to O and 2 C (the one at 294.47 eV in r²SCAN, 1.23, 1.43 and 1.54 Å from its heavy neighbours)", "eV": {"r²SCAN": -4.39, "RPBE": -4.23, "PBEsol": -4.04}, "initial-state_part_in_r²SCAN_eV": -1.21, "final-state_part_in_r²SCAN_eV": -3.18}], "in_r²SCAN": {"bader_charge_without_and_with_the_hole_e": [0.36, -0.59], "species'_gain_of_bader_electrons_with_the_hole": 0.79, "correction_for_the_hole's_images_already_included_eV": -0.01}}, {"line": "C 1s", "atom": "C3", "which_is": "C in Hhfac, bonded to O and 2 C, and to Mo of the surface", "atoms_like_it_with_itself": 1, "bond_lengths_ang": {"O": [1.46], "C": [1.47, 1.5], "surface Mo": [2.16]}, "height_over_the_clean_face's_outermost_heavy_atom_ang": 2.1, "binding_energy_eV": {"r²SCAN": 286.04, "RPBE": 285.98, "PBEsol": 286.12}, "shifts": [{"from": "free Hhfac's C bonded to O and 2 C (the one at 294.33 eV in r²SCAN, 1.31, 1.36 and 1.52 Å from its heavy neighbours)", "eV": {"r²SCAN": -3.65, "RPBE": -3.57, "PBEsol": -3.4}, "initial-state_part_in_r²SCAN_eV": -0.82, "final-state_part_in_r²SCAN_eV": -2.83}], "in_r²SCAN": {"bader_charge_without_and_with_the_hole_e": [0.21, -0.62], "species'_gain_of_bader_electrons_with_the_hole": 0.78, "correction_for_the_hole's_images_already_included_eV": -0.01}}, {"line": "F 1s", "atom": "F4", "which_is": "F in Hhfac, bonded to C", "atoms_like_it_with_itself": 3, "bond_lengths_ang": {"C": [1.34]}, "height_over_the_clean_face's_outermost_heavy_atom_ang": 3.5, "binding_energy_eV": {"r²SCAN": 687.69, "RPBE": 687.6, "PBEsol": 687.61}, "shifts": [{"from": "free Hhfac's F bonded to C (the mean of 3 such atoms, at 694.42 eV in r²SCAN)", "eV": {"r²SCAN": -2.09, "RPBE": -2.13, "PBEsol": -2.03}, "initial-state_part_in_r²SCAN_eV": -0.22, "final-state_part_in_r²SCAN_eV": -1.87}], "in_r²SCAN": {"bader_charge_without_and_with_the_hole_e": [-0.67, 0.04], "species'_gain_of_bader_electrons_with_the_hole": 0.5, "range_of_the_like_atoms'_initial-state_shifts_from_this_one_eV": [-0.21, 0.0], "correction_for_the_hole's_images_already_included_eV": -0.1}}, {"line": "F 1s", "atom": "F5", "which_is": "F in Hhfac, bonded to C", "atoms_like_it_with_itself": 3, "bond_lengths_ang": {"C": [1.38]}, "height_over_the_clean_face's_outermost_heavy_atom_ang": 2.6, "binding_energy_eV": {"r²SCAN": 687.59, "RPBE": 687.43, "PBEsol": 687.46}, "shifts": [{"from": "free Hhfac's F bonded to C (the mean of 3 such atoms, at 694.56 eV in r²SCAN, which lie from 694.52 to 694.63)", "eV": {"r²SCAN": -2.34, "RPBE": -2.46, "PBEsol": -2.32}, "initial-state_part_in_r²SCAN_eV": 0.28, "final-state_part_in_r²SCAN_eV": -2.62}], "in_r²SCAN": {"bader_charge_without_and_with_the_hole_e": [-0.69, 0.0], "species'_gain_of_bader_electrons_with_the_hole": 0.45, "range_of_the_like_atoms'_initial-state_shifts_from_this_one_eV": [-0.2, 0.0], "correction_for_the_hole's_images_already_included_eV": -0.04}}, {"line": "O 1s", "atom": "O6", "which_is": "O in Hhfac, bonded to H and C, and to 2 Mo of the surface", "atoms_like_it_with_itself": 1, "bond_lengths_ang": {"H": [0.98], "C": [1.46], "surface Mo": [2.31, 2.56]}, "height_over_the_clean_face's_outermost_heavy_atom_ang": 2.0, "binding_energy_eV": {"r²SCAN": 533.93, "RPBE": 533.82, "PBEsol": 533.92}, "shifts": [{"from": "free Hhfac's O bonded to H and C", "eV": {"r²SCAN": -1.87, "RPBE": -1.95, "PBEsol": -1.74}, "initial-state_part_in_r²SCAN_eV": 0.87, "final-state_part_in_r²SCAN_eV": -2.74}], "in_r²SCAN": {"bader_charge_without_and_with_the_hole_e": [-1.19, -0.83], "species'_gain_of_bader_electrons_with_the_hole": 0.64, "correction_for_the_hole's_images_already_included_eV": 0.0}}, {"line": "C 1s", "atom": "C7", "which_is": "C in Hhfac, bonded to H and 2 C, and to 2 Mo of the surface", "atoms_like_it_with_itself": 1, "bond_lengths_ang": {"H": [1.09], "C": [1.47, 1.47], "surface Mo": [2.43, 2.49]}, "height_over_the_clean_face's_outermost_heavy_atom_ang": 2.1, "binding_energy_eV": {"r²SCAN": 284.49, "RPBE": 284.51, "PBEsol": 284.64}, "shifts": [{"from": "free Hhfac's C bonded to H and 2 C", "eV": {"r²SCAN": -2.67, "RPBE": -2.62, "PBEsol": -2.43}, "initial-state_part_in_r²SCAN_eV": 0.42, "final-state_part_in_r²SCAN_eV": -3.09}], "in_r²SCAN": {"bader_charge_without_and_with_the_hole_e": [-0.27, -1.2], "species'_gain_of_bader_electrons_with_the_hole": 0.81, "correction_for_the_hole's_images_already_included_eV": -0.01}}, {"line": "C 1s", "atom": "C8", "which_is": "C in Hhfac, bonded to 3 F and C", "atoms_like_it_with_itself": 1, "bond_lengths_ang": {"F": [1.34, 1.35, 1.36], "C": [1.51]}, "height_over_the_clean_face's_outermost_heavy_atom_ang": 3.2, "binding_energy_eV": {"r²SCAN": 291.58, "RPBE": 291.31, "PBEsol": 291.35}, "shifts": [{"from": "free Hhfac's C bonded to 3 F and C (the one at 298.76 eV in r²SCAN, 1.32, 1.34, 1.35 and 1.54 Å from its heavy neighbours)", "eV": {"r²SCAN": -2.55, "RPBE": -2.57, "PBEsol": -2.46}, "initial-state_part_in_r²SCAN_eV": -0.28, "final-state_part_in_r²SCAN_eV": -2.27}], "in_r²SCAN": {"bader_charge_without_and_with_the_hole_e": [1.8, 0.81], "species'_gain_of_bader_electrons_with_the_hole": 0.65, "correction_for_the_hole's_images_already_included_eV": -0.05}}, {"line": "C 1s", "atom": "C9", "which_is": "C in Hhfac, bonded to 3 F and C", "atoms_like_it_with_itself": 1, "bond_lengths_ang": {"F": [1.33, 1.35, 1.38], "C": [1.5]}, "height_over_the_clean_face's_outermost_heavy_atom_ang": 3.1, "binding_energy_eV": {"r²SCAN": 291.95, "RPBE": 291.62, "PBEsol": 291.66}, "shifts": [{"from": "free Hhfac's C bonded to 3 F and C (the one at 299.11 eV in r²SCAN, 1.34, 1.34, 1.34 and 1.52 Å from its heavy neighbours)", "eV": {"r²SCAN": -2.53, "RPBE": -2.62, "PBEsol": -2.49}, "initial-state_part_in_r²SCAN_eV": 0.0, "final-state_part_in_r²SCAN_eV": -2.53}], "in_r²SCAN": {"bader_charge_without_and_with_the_hole_e": [1.79, 0.75], "species'_gain_of_bader_electrons_with_the_hole": 0.67, "correction_for_the_hole's_images_already_included_eV": -0.03}}, {"line": "Mo 3d5/2", "atom": "Mo10", "which_is": "surface Mo bonded to 10 Mo, and to 2 O of the species", "atoms_like_it_with_itself": 1, "bond_lengths_ang": {"Mo": "2.67 to 3.26", "species O": [2.2, 2.31]}, "height_over_the_clean_face's_outermost_heavy_atom_ang": 0.1, "binding_energy_eV": {"r²SCAN": 228.01, "RPBE": 227.99, "PBEsol": 228.01}, "shifts": [{"from": "the substrate's own line", "eV": {"r²SCAN": 0.11, "RPBE": 0.1, "PBEsol": 0.11}, "initial-state_part_in_r²SCAN_eV": 0.27, "final-state_part_in_r²SCAN_eV": -0.16}], "in_r²SCAN": {"bader_charge_without_and_with_the_hole_e": [0.37, -0.05], "correction_for_the_hole's_images_already_included_eV": 0.0}}, {"line": "Mo 3d5/2", "atom": "Mo11", "which_is": "surface Mo bonded to 10 Mo, and to 2 C of the species", "atoms_like_it_with_itself": 2, "bond_lengths_ang": {"Mo": "2.63 to 3.20", "species C": [2.16, 2.43]}, "height_over_the_clean_face's_outermost_heavy_atom_ang": 0.1, "binding_energy_eV": {"r²SCAN": 227.65, "RPBE": 227.64, "PBEsol": 227.64}, "shifts": [{"from": "the substrate's own line", "eV": {"r²SCAN": -0.25, "RPBE": -0.25, "PBEsol": -0.26}, "initial-state_part_in_r²SCAN_eV": -0.19, "final-state_part_in_r²SCAN_eV": -0.06}], "in_r²SCAN": {"bader_charge_without_and_with_the_hole_e": [0.26, -0.21], "range_of_the_like_atoms'_initial-state_shifts_from_this_one_eV": [0.0, 0.06], "correction_for_the_hole's_images_already_included_eV": 0.0}}, {"line": "Mo 3d5/2", "atom": "Mo12", "which_is": "surface Mo bonded to 10 Mo, and to O of the species", "atoms_like_it_with_itself": 2, "bond_lengths_ang": {"Mo": "2.62 to 3.20", "species O": [2.56]}, "height_over_the_clean_face's_outermost_heavy_atom_ang": 0.0, "binding_energy_eV": {"r²SCAN": 227.74, "RPBE": 227.72, "PBEsol": 227.73}, "shifts": [{"from": "the substrate's own line", "eV": {"r²SCAN": -0.15, "RPBE": -0.18, "PBEsol": -0.17}, "initial-state_part_in_r²SCAN_eV": -0.02, "final-state_part_in_r²SCAN_eV": -0.13}], "in_r²SCAN": {"bader_charge_without_and_with_the_hole_e": [0.07, -0.35], "range_of_the_like_atoms'_initial-state_shifts_from_this_one_eV": [0.0, 0.13], "correction_for_the_hole's_images_already_included_eV": 0.0}}], "agreement_of_the_functionals": {"shifts_whose_sign_they_agree_on": 11, "shifts_whose_sign_they_disagree_on": 0, "other_shifts_within_0.1_eV_of_zero_in_one_or_more": 1, "their_mean_span": "0.15 eV, or 7% of the shifts' mean size"}, "clean_face's_top_atoms'_binding_energies_in_r²SCAN_eV": ["Mo bonded to 10 Mo, 0.0 Å deep: 227.71", "Mo bonded to 14 Mo, 2.1 Å deep: 228.03"], "structure": {"about": "In Å, with z along the outward normal. The atoms with lines are numbered, and the rest of the species and the slab's nearest atoms follow.", "cell_ang": [[10.891, 0.0, 0.0], [-3.63, 10.268, 0.0], [0.0, 0.0, 21.0]], "atoms": ["O1 0.00 0.00 0.00", "C2 0.13 1.36 0.34", "C3 -2.48 1.66 0.37", "F4 1.27 2.81 1.82", "F5 -4.75 2.08 0.93", "O6 -2.67 0.22 0.30", "C7 -1.10 2.16 0.40", "C8 1.04 1.51 1.53", "C9 -3.45 2.21 1.37", "Mo10 -1.47 -0.35 -1.59", "Mo11 -2.38 2.40 -1.65", "Mo12 -4.17 -0.24 -1.71", "F -3.25 3.50 1.63", "F -3.41 1.54 2.55", "F 0.49 0.96 2.64", "F 2.23 0.92 1.36", "H -0.98 3.08 0.95", "H -2.34 -0.24 1.10", "Mo 1.27 -0.32 -1.64", "Mo 0.34 2.36 -1.63", "Mo -5.13 2.33 -1.64", "Mo -3.26 1.03 -3.81", "Mo -3.26 4.88 -1.71", "Mo -5.09 -1.53 -3.83", "Mo -0.58 -2.86 -1.73", "Mo -2.37 -1.54 -3.85", "Mo -1.43 3.63 -3.89", "Mo -6.92 -0.25 -1.72", "Mo -3.29 -2.85 -1.73", "Mo -0.56 1.04 -3.80", "Mo -4.17 3.59 -3.83", "Mo -5.99 1.03 -3.83", "Mo 0.35 -1.51 -3.82", "Mo -0.55 4.92 -1.75", "Mo -6.00 -2.82 -1.71", "Mo -7.80 2.31 -1.71"]}, "run_times": ["the ground state of a slab in VASP, in PBEsol and then RPBE and then r²SCAN (79 atoms): 2,610 s on 16 vCPUs (AMD EPYC).", "a core hole of a slab in VASP, in PBEsol and then RPBE and then r²SCAN, 12 runs (79 atoms): 1,853 to 3,791 s each on 16 vCPUs (AMD EPYC, Intel Xeon)."]}